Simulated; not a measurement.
{"formula": "Ac3SbN2", "space_group": "Cmcm", "property": "electric field gradients and quadrupole couplings", "method": {"name": "r²SCAN+rVV10", "program": "dft", "known_error": "In our tests on 74 crystals, 83 quadrupole couplings of various elements lay typically 10% from the measured ones, and within 25% four times in five, though small ones can be far off."}, "notes": ["The gradients are for atoms at rest. Vzz is the tensor's principal value of largest size. A coupling is the size of eQVzz/h, for the isotope's tabulated quadrupole moment Q (Stone, IAEA, INDC(NDS)-0833, 2021). A site's number counts its element's sites in the structure's order.", "Spin–orbit coupling is left out, which can move the gradients at and beside Sb. In our tests it moved some heavy elements' by next to nothing, and Bi's in Bi₂Se₃ by over half.", "We haven't compared a gradient at Ac1 and Ac2 with measurement, so the known error doesn't cover it.", "The remaining notes are on the crystal's structure and ground state.", "The gap in r²SCAN+rVV10 is typically 20 to 30% too narrow, by our tests.", "With spin–orbit coupling a gap in r²SCAN+rVV10 is usually too narrow, so it needn't be nearer the real one than the gap without."], "caution": "Some of these results are doubtful; see the notes after them.", "structure": {"cell": {"a": 9.869, "b": 11.754, "c": 6.148}, "sites": [["Ac", "4c", 0, 0.1015, 0.25], ["Ac", "8g", 0.2163, 0.3944, 0.25], ["Sb", "4c", 0, 0.6813, 0.25], ["N", "8e", 0.1592, 0, 0]], "relaxed_in": "r²SCAN+rVV10", "starting_structure": "a calculated one from the Alexandria database"}, "values": {"sites": {"Ac1": {"Vzz_1e21_V_per_m2": -40.6, "asymmetry": 0.99}, "Ac2": {"Vzz_1e21_V_per_m2": 26.7, "asymmetry": 0.93}, "Sb": {"Vzz_1e21_V_per_m2": 0.6, "asymmetry": 0.07, "Vzz_axis": "along b", "isotope": "121Sb", "quadrupole_coupling_size_MHz": 7.88, "highest_NQR_line_MHz": 2.36}, "N": {"Vzz_1e21_V_per_m2": -0.91, "asymmetry": 0.29, "isotope": "14N", "quadrupole_coupling_size_MHz": 0.448, "highest_NQR_line_MHz": 0.368}}}, "ground_state": {"method": "r²SCAN+rVV10", "program": "dft", "energy_above_hull_meV_per_atom": 32, "magnetic_order": "none"}, "notes_on_the_results": {"notes": ["By Löwdin's projections, Sb's p orbital along the axis of Vzz holds 1.28 electrons, and the two across it 1.30 each on average. These counts move charge from anions to cations, so they compare only between sites with like neighbours, and to about 0.03 electron. In our tests an imbalance of under 0.2 electron followed the gradient poorly.", "Where the asymmetry is near 1, Vzz's sign and axis say little."]}, "run_times": {"this_property": ["r²SCAN+rVV10 single point with electric field gradients (12 atoms, 120 k-points): 74 s on 4 vCPUs (Intel Xeon).", "r²SCAN+rVV10 single point (12 atoms, 120 k-points): 84 s on 4 vCPUs (Intel Xeon).", "Together these used 11 vCPU-minutes."]}}